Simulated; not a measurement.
{"property": "adsorption energy", "adsorbate": "CF3", "adsorbate_name": "trifluoromethyl radical", "adsorbate_formula": "CF3", "surface": "bare C54-TiSi₂(001)", "series": ["Adsorption of CFx on bare C54-TiSi₂(001), changing the number of F", "Adsorption of CF3 on bare silicides and aluminides, changing the compound"], "definition": "The energy of the slab with one adsorbate, less those of the relaxed clean slab and the free adsorbate, so that a negative one means binding. It has no zero-point, thermal or spin–orbit term.", "method": "Plane-wave PAW DFT, with a dipole correction and Gaussian smearing of 0.2 eV, extrapolated to none. r²SCAN+rVV10 relaxed the slabs at a cutoff of 570 eV with a shifted 2×2 mesh, and their energies are single points with a Γ-centred 3×3 mesh. rev-vdW-DF2, vdW-DF2 and optB88-vdW each relaxed the lowest structure and its references again, with no search of its own (so a looser form may be lower in it) and with the slab scaled to its own lattice, at 510 eV (570 for vdW-DF2 and optB88-vdW). The free adsorbate is in a box, at Γ with 0.01 eV of smearing. The DFT code's cutoffs are the middle of a smooth edge, and its single points have its search for lower electronic states. The slab's runs have no spin, and that with the adsorbate was tested for a magnetic state.", "slab": "The slab was cut from the bulk crystal, with 4 atomic layers. The lowest 2 are held at the bulk's places. Its cell has 32 Ti and 64 Si, and one adsorbate on one side, which is 0.64 per nm².", "search": "The learned potential PET-MAD with D3 and another learned potential proposed poses from 208 starts and 48 further moves. DFT took a few steps in 10 trials, and went on to relax 5. The search was for the whole molecule, and didn't look for its reactions, whose products may lie much lower. Starts were put in contact, so a barrier may lie between the gas and a structure here.", "known_errors": "This sort of face wasn't checked against measurements. On others r²SCAN+rVV10 mostly bound small adsorbates too strongly, with mean errors of 23% for atoms, radicals and CO on bare metals, 31% for other molecules there and 41% on bare conducting compounds. Against the RPA on its own structures, on Cu, Ru, Mo and TiN, r²SCAN+rVV10 bound molecules more strongly by 0.42 eV on average (44%, in 38 cases), and atoms and radicals by 0.45 eV (12%, in 17). rev-vdW-DF2 did so by 21% and 13%. In 70 random cases, two searches that were at least as thorough as this one differed by over 0.05 eV in five (by up to 1.2 eV, or about 50%), and in a sixth only one of them found a minimum with the molecule whole. So a lower structure is missed in a few per cent or more. In 25 cases, 1.3 to 2 times the area moved the energy by 0.02 eV on average (1%), and 0.19 at most. On ten metallic faces two more held layers moved CO's and O's energies by 0.06 eV on average (2%), and by 0.13 at most.", "notes": ["This four-layer slab takes a slight (2×1) distortion, which is calculated and not a measured one.", "The energies here count from a higher, metastable form."], "adsorption_energy_eV": {"r²SCAN+rVV10": -2.72, "rev-vdW-DF2": -2.69, "vdW-DF2": null, "optB88-vdW": -2.77}, "why_null": {"vdW-DF2": "The slab doesn't keep its form in that functional, where atoms of the clean one moved by up to 1.1 Å."}, "agreement": "The 3 functionals agree on the sign. They span 0.08 eV, or 3% of r²SCAN+rVV10's value.", "in_r²SCAN+rVV10": {"geometry": {"about": "A bond here is a distance within 0.4 Å of the sum of two covalent radii, or 0.3 Å with H.", "binding": "1 of its F is bonded to 1 Ti of the surface; its C is bonded to 1 Si of the surface.", "bonds_to_the_surface": {"adsorbate F (which had bonds to 1 C) to surface Ti": {"ang": [2.24], "bond_index_ICOBI": [0.18]}, "adsorbate C (which had bonds to 3 F) to surface Si": {"ang": [1.98], "bond_index_ICOBI": [0.69]}}, "height_of_its_lowest_C_over_the_outermost_Si_and_Ti_ang": 2.01, "its_most_changed_bonds_free_and_adsorbed_ang": {"C–F": [[1.32, 1.458], [1.32, 1.36], [1.32, 1.331]]}, "angles_free_and_adsorbed_deg": {"at its bonded C": [[111.2, 111.2, 111.2], [103.3, 103.5, 106.3]]}, "largest_move_in_the_slab_but_for_H_ang": {"Si": 0.16}, "shortest_distance_to_its_periodic_images_ang": 10.57}, "parts_of_the_energy_eV": {"straining_the_slab": 0.15, "straining_the_adsorbate": 0.57, "joining_the_two_in_those_shapes": -3.44}, "rVV10's_term_within_the_whole_eV": -0.21, "bader_charges_e": {"net_on_the_adsorbate's_atoms": -0.88, "at_its_closest_bonds_before_and_after": {"adsorbate F (which had bonds to 1 C)": [-0.66, -0.67], "surface Ti": [1.23, 1.31], "adsorbate C (which had bonds to 3 F)": [1.99, 1.16], "surface Si": [-0.66, 0.07]}}, "dipole_of_the_free_adsorbate_debye": 0.27, "work_function_clean_and_covered_eV": [3.84, 3.99], "d_band_centre_of_the_clean_site_from_the_fermi_level_eV": {"Ti": 0.96}, "moments_muB": {"free_adsorbate": 1.0, "clean_slab": 0.0, "slab_with_the_adsorbate": 0.0, "of_which_on_the_adsorbate_by_hirshfeld": 0.0}, "vibrations": {"about": "Harmonic and unscaled. The slab is fixed but for atoms bonded to the adsorbate (unless 6.5 or more times as heavy as their partner), so some modes are partly the slab's. The zero-point change is with all of it fixed. The adsorbed list has only modes with over 12% of their kinetic energy on the adsorbate. Modes against the surface are rough, and those under 100 cm⁻¹ aren't listed.", "free_per_cm": [1230, 1227, 1079, 700, 505, 505], "adsorbed_per_cm": [1160, 1039, 799, 656, 485, 470, 421, 316, 297, 236, 213, 181, 171, 140], "change_of_zero_point_energy_on_adsorption_eV": 0.02}, "other_relaxed_structures": [{"binding": "1 of its F is bonded to 1 Ti of the surface; its C is bonded to 1 Si of the surface.", "closest_bonds": ["adsorbate F (which had bonds to 1 C) to surface Ti, 2.23 Å", "adsorbate C (which had bonds to 3 F) to surface Si, 1.99 Å"], "energy_from_the_same_zero_eV": -2.67}, {"binding": "Its C is bonded to 1 Ti of the surface.", "closest_bonds": ["adsorbate C (which had bonds to 3 F) to surface Ti, 2.24 Å"], "energy_from_the_same_zero_eV": -2.23}, {"binding": "It is split into CF2 (with no bond to the surface) and F (bonded to the surface's Ti). Within the adsorbate 1 C–F bond opened.", "energy_from_the_same_zero_eV": -1.78}], "structure": {"about": "In Å, from the slab's nearest atom, with z along the outward normal.", "cell_ang": [[12.547, 0.0, 0.0], [-1.763, 12.492, 0.0], [0.0, 0.0, 23.0]], "adsorbate": ["C 0.41 -0.49 1.87", "F 0.25 0.43 2.82", "F -0.18 -1.62 2.34", "F 1.84 -0.81 1.96"], "nearest_atoms_of_the_slab": ["Si 0.00 0.00 0.00", "Ti 2.74 -0.72 -0.08", "Ti -1.71 -2.40 -0.15", "Si 1.00 -3.11 -0.23", "Si 1.77 1.93 -0.11", "Si -2.49 0.08 -0.13", "Si 3.54 -3.18 -0.17", "Ti -0.93 2.42 -0.18", "Si 4.59 1.22 -0.09", "Ti 0.49 -1.52 -2.14"]}}, "as_the_other_functionals_relaxed_it": {"rev-vdW-DF2": {"lattice_longer_by_percent": 0.6, "bond_from_its_F_to_Ti_ang": 2.27}, "optB88-vdW": {"lattice_longer_by_percent": 1.0, "bond_from_its_F_to_Ti_ang": 2.26}}, "orbital_levels_from_the_vacuum_eV": {"about": "An empty level within 1.2 eV of the vacuum is left out.", "r²SCAN+rVV10": {"free_adsorbate": {"highest_filled": -6.77, "lowest_empty": -2.92}}}, "runs_below": "They are those on the slab with its adsorbate, and any that ran out of memory. The references' had like inputs, and are left out with their warnings. The first steps were stopped after six on purpose, which the DFT code can call a failure.", "run_times": ["relaxations with a learned potential, and not DFT (100 atoms): 18 s on one shared H100.", "search for poses with the learned potential PET-MAD-S 1.6.0 and D3 (100 atoms): 1,371 s on 16 vCPUs (Intel Xeon).", "r²SCAN+rVV10 first steps from several poses in the DFT code, 3 runs (100 atoms): 326 to 1,320 s each on 8 vCPUs (AMD EPYC, Intel Xeon).", "r²SCAN+rVV10 relaxation, 3 runs (100 atoms): 253 to 420 s each on 8 vCPUs (AMD EPYC, Intel Xeon).", "r²SCAN+rVV10 forces at displaced structures, for vibrations, in the DFT code (100 atoms): 3,843 s on 8 vCPUs (Intel Xeon).", "r²SCAN+rVV10 single point (100 atoms): 923 s on 16 vCPUs (AMD EPYC).", "r²SCAN+rVV10 single point, 3 runs (100 atoms): 281 to 1,033 s each on 8 vCPUs (AMD EPYC, Intel Xeon).", "run in the DFT code that needed more memory: 457 s on 8 vCPUs (AMD EPYC).", "rev-vdW-DF2 relaxation (100 atoms): 328 s on 8 vCPUs (Intel Xeon).", "rev-vdW-DF2 single point (100 atoms): 127 s on 8 vCPUs (Intel Xeon).", "vdW-DF2 relaxation (100 atoms): 482 s on 8 vCPUs (AMD EPYC).", "vdW-DF2 single point (100 atoms): 272 s on 8 vCPUs (Intel Xeon).", "optB88-vdW relaxation (100 atoms): 230 s on 8 vCPUs (AMD EPYC).", "optB88-vdW single point (100 atoms): 238 s on 8 vCPUs (Intel Xeon)."]}